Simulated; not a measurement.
{"formula": "Cs2Mn3Se4", "space_group": "Ibam", "property": "orbital make-up of the electronic states", "method": {"name": "r²SCAN+rVV10, with Löwdin's projections of the states", "program": "our DFT code", "known_error": "In our tests on 61 crystals, our DFT code and VASP agreed within 0.05 eV on a centre and 1 point on a share nine times in ten, but another choice of orbitals often changes a share by 10 to 60% of itself, and typically moves a centre by 0.1 eV, or by 0.3 for an early metal's d and 0.7 for a metal's p."}, "notes": ["Our DFT code projects the states on free atoms' orbitals, made orthogonal by Löwdin's method, and our own script averages over energy, so counts and shares are approximate.", "A shell's centre is the mean energy of the middle 80% of its filled states, over all its element's atoms, and its marks are the means around their 10% and 90% points. Its count includes its share of the bonds, so a formally empty shell has one too.", "Energies are from the valence-band top, and states are counted down to −12 eV, or −17 for Cs 5p and Se 4p. A shell may have gaps between its marks, so its centre is a mean and needn't be a level. Weight in a distant band can pull a mark far out, and the centre too.", "The shares of the highest filled and the lowest empty state are means over any states that are degenerate with them. Those within 0.3 eV can differ, since a flatter band nearby can outweigh that state.", "The rest of the states lies in shells that aren't named, such as most elements' outer s, or in no orbital, as between the atoms. Most metals' empty p shells aren't projected on, so their neighbours' counts and shares take in part of that weight.", "The empty d shell of Cs isn't projected on, so the other atoms' shares take in part of that weight.", "These states are calculated without spin–orbit coupling, which would split Cs 5p and Se 4p.", "The remaining notes are on the crystal's structure and ground state.", "Without a U, the gap in r²SCAN+rVV10 of a compound with moments on an open d shell can be several times too narrow.", "r²SCAN+rVV10 can choose the wrong magnetic order, or give one to a crystal that really has none."], "values": {"filled_shells": {"Cs 5p": {"electrons_per_atom": 6.0, "centre_eV": -8.39, "lower_mark_eV": -8.7, "upper_mark_eV": -8.1}, "Mn 3d": {"electrons_per_atom": 5.4, "centre_eV": -2.43, "lower_mark_eV": -3.6, "upper_mark_eV": -0.6}, "Se 4p": {"electrons_per_atom": 5.1, "centre_eV": -2.2, "lower_mark_eV": -3.9, "upper_mark_eV": -0.4}}, "shares_within_0.3_eV_of_the_valence_band_top_percent": {"Se 4p": 60, "Mn 3d": 36, "the rest": 4}, "shares_within_0.3_eV_of_the_conduction_band_bottom_percent": {"Mn 3d": 75, "Se 4p": 4, "the rest": 21}, "shares_of_the_highest_filled_state_percent": {"Se 4p": 62, "Mn 3d": 34, "the rest": 4}, "shares_of_the_lowest_empty_state_percent": {"Mn 3d": 68, "Se 4p": 3, "the rest": 29}}, "structure": {"cell": {"a": 6.028, "b": 11.869, "c": 14.532}, "sites": [["Cs", "8j", 0.2339, 0.3793, 0], ["Mn", "4a", 0, 0, 0.25], ["Mn", "8g", 0, 0.2599, 0.25], ["Se", "16k", 0.2301, 0.1312, 0.1508]], "relaxed_in": "r²SCAN+rVV10", "starting_structure": "a calculated one from the Materials Project"}, "ground_state": {"method": "r²SCAN+rVV10", "program": "our DFT code", "energy_above_hull_meV_per_atom": 0, "magnetic_order": "antiferromagnetic"}, "notes_on_the_results": {"notes": ["The highest energy at which Cs 5p holds most of the states is −7.98 eV, and the next band begins 3.65 eV above that."]}, "run_times": {"this_property": ["Our DFT code, r²SCAN+rVV10 single point with density of states (18 atoms, 5×5×5 k-mesh, 11×11×11 k-mesh for the density of states, spin-polarised): 13 min on 16 vCPUs (AMD EPYC)."]}}